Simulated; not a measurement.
{"formula": "Ba2CuGa7", "space_group": "P-4m2", "property": "optical response and colour of a metal", "method": {"name": "r²SCAN", "program": "dft", "known_error": "In our tests on 21 metals, its reflectance near 633 nm missed the measured one by 4 percentage points in the median, but by 19 to 28 in copper, TiN and AuAl₂, and in an earlier test by 38 in VN."}, "notes": ["The spectrum is that of independent particles, without local fields or spin–orbit coupling. The free electrons' damping isn't calculated, but taken as 0.1 eV. The transitions between bands are smeared by 0.1 eV, and their lifetimes, which would smooth peaks and dips, are left out.", "A reflectance is a flat surface's at normal incidence, and the colour is that of its mirror reflection in daylight. They and ε are means over polarisations. The film is free-standing and has that mean ε, and the sunlight is AM1.5G. The sphere is far smaller than the wavelength, and a value for a range is a mean over photon energy. The dip is the lowest clear local minimum from 390 to 750 nm, and its place is only rough.", "The lowest plasmon is taken as the first energy at which ε₁ rises through zero with an ε₂ under 2, or under 5 if that zero is sharp. The strongest peak of energy loss can lie far higher. Over 8 eV ε₁ often grazes zero, so the plasmon can be many eV wide, and another zero could have counted. Its energy hasn't been tested against measurement."], "structure": {"cell": {"a": 4.484, "c": 10.843}, "sites": [["Ba", "2g", 0, 0.5, 0.248], ["Cu", "1a", 0, 0, 0], ["Ga", "1b", 0.5, 0.5, 0], ["Ga", "1c", 0.5, 0.5, 0.5], ["Ga", "1d", 0, 0, 0.5], ["Ga", "2g", 0, 0.5, 0.6326], ["Ga", "2g", 0, 0.5, 0.88]], "relaxed_in": "r²SCAN", "starting_structure": "a calculated one from the Alexandria database"}, "values": {"unscreened_plasma_energy_of_free_electrons_eV": 4.03, "least_unscreened_plasma_energy_over_polarisations_eV": 2.93, "polarisation_of_plasmon_and_onset": "across c", "lowest_plasmon_eV": 12.02, "interband_onset_eV": null, "reflectance_percent": {"450 nm": 55, "550 nm": 58, "633 nm": 59, "650 nm": 58}, "permittivity_at_633_nm": {"ε1": -1.2, "ε2": 28}, "dip_in_reflectance": {"wavelength_nm": 450, "reflectance_percent": 55}, "interband_ε2": {"0.5 eV": 68, "0.75 eV": 42, "1 eV": 25, "1.25 eV": 20, "1.5 eV": 21, "2 eV": 27, "3 eV": 18, "5 eV": 6.5}, "plasmonic_quality_−ε1/ε2_at_633_nm": 0.04, "colour_CIELAB": {"L*": 81, "a*": 1, "b*": 2, "C*": 2}, "sunlight_absorbed_by_an_opaque_piece_percent": 39, "daylight_through_a_10_nm_film_percent": 20, "width_of_hyperbolic_range_eV": 0.0, "absorption_of_a_small_sphere_in_water_um2_per_um3": {"400 to 700 nm": 13, "700 to 1350 nm": 5.8}, "mean_interband_ε2_from_800_to_2500_nm": 32}, "ground_state": {"method": "r²SCAN", "program": "dft", "energy_above_hull_meV_per_atom": 28, "magnetic_order": "none"}, "notes_on_the_results": {"notes": ["The free electrons' plasma energy is 4.03 eV (4.5 across c and 2.9 along c). The plasmon is given for light polarised across c, where the crystal conducts best. That polarisation's ε₁ first rises through zero at 1.40 eV, but with an ε₂ of 19 that is too damped to count as a plasmon. The lowest zero that is sharp, or has little loss, is the plasmon at 12.02 eV.", "Up to 8 eV, the mean ε₂ of the transitions between bands has a local peak of 28 at 1.9 eV. For light polarised across c, the ε₂ of the transitions between bands is already over 1 at 0.3 eV, the lowest energy that is looked at, so no onset is given. A clear window, in which it stays under 1 just above the plasmon, is looked for only where the plasmon lies under 5 eV.", "At 633 nm, by axis, ε is −1.9 + 30i across c and 0.13 + 22i along c. Depending on the polarisation, it reflects 61% across c and 55% along c, a contrast of 6 points.", "The absorption of a small sphere of it in water has no strong, clear peak between 0.5 and 5 eV, but rises to 83 μm² per μm³ by 5 eV. The sphere's plasmon needs ε₁ near −3.5 and a small ε₂.", "From 1.24 eV to 1.40 eV, ε₁ is negative for one polarisation and positive for another, and that is the widest of several such stretches. But to count as hyperbolic it has to be larger in size than ε₂ in both, and no such range is 0.05 eV wide. Within that stretch it comes nearest at 1.34 eV, where ε is −2.9 + 19i across c and 3.3 + 21i along c."]}, "run_times": {"this_property": ["r²SCAN single point with independent-particle optics (10 atoms, 294 k-points, 147-point k-mesh for the optics, 138 bands, k·p interpolation between the k-points): 71 s on 4 vCPUs (AMD EPYC)."]}}